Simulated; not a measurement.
{"formula": "ZnBe3Te4", "space_group": "P-43m", "property": "Seebeck coefficient against doping and temperature", "of": {"carriers": "holes"}, "method": {"name": "Boltzmann equation at a constant relaxation time, on r²SCAN's bands with spin–orbit coupling", "program": "The DFT code and BoltzTraP2 26.3.1"}, "notes": ["BoltzTraP2 interpolated the bands from 81 k-points that symmetry leaves distinct, and misses further points near the edges by about 1 meV.", "Each mass is that of one parabolic band with as many holes and the same conductivity or Seebeck coefficient.", "While one sign of carrier conducts, the coefficient depends on how the relaxation time changes with energy, and not on its length. The second set of values has scattering in proportion to the density of states, which in doped crystals missed measurements by more, nearly always falling short, and sometimes had the wrong sign.", "The highest power factor is sought among the dopings of 10¹⁷ to 10²¹ per cm³ that give the coefficient the carriers' own sign, and leave the Fermi level within 0.5 eV of the gap.", "Doping only moves the Fermi level in the static crystal's bands, which is crude at 10²¹ per cm³. Phonon drag and polarons are left out, and whether the crystal can be so doped or so heated isn't calculated.", "The remaining notes are on the crystal's structure and ground state.", "The gap in r²SCAN is typically 20 to 30% too narrow, by our tests.", "With spin–orbit coupling a gap in r²SCAN is usually too narrow, so it needn't be nearer the real one than the gap without."], "caution": "Some of these results are doubtful; see the notes after them.", "values": {"net_doping_per_cm3": [1e+18, 1e+19, 1e+20, 1e+21], "seebeck_coefficient_microvolt_per_K": {"300 K": [453, 259, 98, 28], "600 K": [547, 351, 169, 56], "900 K": [607, 409, 221, 85]}, "seebeck_coefficient_with_scattering_by_density_of_states_microvolt_per_K": {"300 K": [399, 209, 61, 7], "600 K": [490, 294, 117, 17], "900 K": [543, 346, 160, 32]}, "conductivity_over_relaxation_time_1e18_per_ohm_m_s": {"300 K": [0.063, 0.62, 5.9, 46], "600 K": [0.059, 0.59, 5.6, 45], "900 K": [0.055, 0.55, 5.3, 44]}, "fermi_level_below_the_valence_band_top_eV": {"300 K": [-0.07, -0.01, 0.1, 0.4], "600 K": [-0.2, -0.08, 0.07, 0.39], "900 K": [-0.35, -0.17, 0.03, 0.37]}, "conductivity_mass_in_electron_masses": {"300 K": [0.45, 0.45, 0.48, 0.62], "600 K": [0.48, 0.48, 0.5, 0.63], "900 K": [0.51, 0.51, 0.53, 0.64]}, "seebeck_mass_in_electron_masses": {"300 K": [0.73, 0.73, 0.75, 0.93], "600 K": [0.76, 0.76, 0.79, 0.95], "900 K": [0.8, 0.8, 0.82, 0.99]}, "highest_power_factor_over_relaxation_time_1e10_W_per_m_K2_s": {"300 K": 5.8, "600 K": 17, "900 K": 32}, "doping_at_that_power_factor_per_cm3": {"300 K": 6e+19, "600 K": 2e+20, "900 K": 5e+20}, "seebeck_coefficient_at_that_power_factor_microvolt_per_K": {"300 K": 129, "600 K": 127, "900 K": 117}, "gap_of_these_bands_eV": 1.98}, "structure": {"cell": {"a": 5.777}, "sites": [["Zn", "1a", 0, 0, 0], ["Be", "3c", 0, 0.5, 0.5], ["Te", "4e", 0.2595, 0.2595, 0.2595]], "relaxed_in": "r²SCAN", "starting_structure": "a calculated one, made by putting other elements into a structure from the Materials Project or the Crystallography Open Database and relaxing it with the learned potential PET-OMat"}, "ground_state": {"method": "r²SCAN", "program": "dft", "energy_above_hull_meV_per_atom": 17, "magnetic_order": "none"}, "notes_on_the_results": {"notes": ["The bands have a gap of 1.98 eV, against a gap of 2.26 eV without spin–orbit coupling.", "Within 0.3 eV of their top, the valence bands have maxima at Γ (one valley, shared by 2 bands)."], "on_the_method": {"known_error": "In our only tests with gaps over 1 eV in r²SCAN, on three oxides and TiCoSb, whose gaps reach 2.2 eV, it fell short of all 14 measured coefficients, typically by a third."}}, "run_times": {"this_property": ["r²SCAN+SOC single point with band energies, 2 runs (8 atoms, 54 k-points): 18 s (bands at 7 k-points) and 27 s (bands at 19 k-points) on 4 vCPUs (AMD EPYC).", "r²SCAN+SOC single point with band energies, 2 runs (8 atoms, 54 k-points): 13 s (bands at 33 k-points) and 18 s (bands at 50 k-points) on 16 vCPUs (AMD EPYC).", "BoltzTraP2, band interpolation and Boltzmann transport (8 atoms, 18 bands, 81 irreducible k-points): 9 s on 4 vCPUs (AMD EPYC).", "BoltzTraP2, band interpolation and search for valleys (8 atoms, 18 bands, 81 irreducible k-points): 10 s on 4 vCPUs (AMD EPYC).", "Together these used 13 vCPU-minutes."]}}